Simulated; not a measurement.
{"formula": "C16H8O10V2", "space_group": "I4_122", "property": "effective masses", "method": {"name": "r²SCAN+rVV10 without spin–orbit coupling or phonons, as the bare bands' conductivity masses, averaged over each edge's carriers at 300 K", "program": "The DFT code and BoltzTraP2 26.3.1"}, "notes": ["A carrier's mass is the harmonic mean over directions.", "The distance to the next band is the least at one k-point, among the states within 0.1 eV of the edge.", "The moments are held in their order, which a real crystal may have lost at 300 K. Another order, even of nearly the same energy, can halve or double a heavy mass.", "Coordinates of k are in the reciprocal axes of the conventional cell.", "The remaining notes are on the crystal's structure and ground state.", "Without a U, the gap in r²SCAN+rVV10 of a compound with moments on an open d shell can be several times too narrow.", "r²SCAN+rVV10 can choose the wrong magnetic order, or give one to a crystal that really has none."], "caution": "Some of these results are doubtful; see the notes after them.", "values": {"electron_mass_mₑ": 8.1, "electron_masses_by_direction_mₑ": {"in the ab plane": 40, "along c": 3.1}, "electron_density_of_states_mass_mₑ": 6.3, "effective_density_of_conduction_states_at_300_K_per_cm3": 3.9e+20, "conduction_bottom_at": "Γ", "distance_to_the_next_conduction_band_of_its_spin_eV": 0.01, "hole_mass_mₑ": 12, "hole_masses_by_direction_mₑ": {"in the ab plane": 18, "along c": 6.7}, "hole_density_of_states_mass_mₑ": 6.4, "effective_density_of_valence_states_at_300_K_per_cm3": 4.1e+20, "valence_top_at": "zone-boundary point k = (0.5, 0.5, 0)", "distance_to_the_next_valence_band_of_its_spin_eV": 0.0}, "structure": {"cell": {"a": 15.106, "c": 12.076}, "sites": [["V", "8e", 0.1896, 0.8104, 0], ["H", "8c", 0, 0, 0.1165], ["H", "8f", 0.6874, 0.25, 0.125], ["H", "16g", 0.0664, 0.6258, 0.8276], ["C", "8c", 0, 0, 0.2061], ["C", "8c", 0, 0, 0.439], ["C", "16g", 0.0382, 0.5695, 0.8703], ["C", "16g", 0.0403, 0.5684, 0.9856], ["C", "16g", 0.0886, 0.64, 0.0449], ["O", "8f", 0.7512, 0.25, 0.125], ["O", "16g", 0.103, 0.7108, -0.0078], ["O", "16g", 0.1138, 0.6234, 0.1423]], "relaxed_in": "r²SCAN+rVV10", "starting_structure": "a measured one from the Crystallography Open Database"}, "ground_state": {"method": "r²SCAN+rVV10", "program": "dft", "energy_above_hull_meV_per_atom": 175, "magnetic_order": "antiferromagnetic"}, "notes_on_the_results": {"notes": ["The conduction band comes within 0.02 eV of its bottom at the zone-boundary point k = (0.5, 0.5, 0) too.", "The gap of these bands, 1.01 eV, is well under HSE06's, 3.12, but HSE06 can overstate the gaps of such compounds, so either may be the nearer."], "on_the_method": {"known_error": "We have no test on magnets or on bands as narrow as its electrons' and holes', whose masses depend strongly on the functional, and whose real carriers often hop as small polarons."}}, "run_times": {"this_property": ["r²SCAN+rVV10 single point with band energies, 5 runs (72 atoms, 3×3×3 k-mesh, spin-polarised): from 82 s (bands at 12 k-points) to 9.3 min (bands at 320 k-points) on 16 vCPUs (AMD EPYC), summing to 27 min.", "BoltzTraP2, band interpolation and Boltzmann transport (72 atoms, 12 bands, 157 irreducible k-points): 3 s on 4 vCPUs (AMD EPYC).", "Together these used 7.2 vCPU-hours."]}}